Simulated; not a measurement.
{"material": "amorphous SiO₂/largely crystalline HfO₂ with an oxide layer of 75% Ta and 25% Nb", "family": "dipole layers between amorphous silica and largely crystalline hafnia", "design": {"dopant": "Ta", "codopant": "Nb", "share": 25}, "added_cations_1e14_per_cm2": {"Nb": 1.81, "Ta": 5.44}, "method": "Learned potentials made this structure. NEP89 quenched the two films, and PET-MAD relaxed them, and then, with every mass set to 25 u, melted the middle of the stack at 5000 K, held it at 3200 K for 4.5 ps, cooled it to 1400 K in 9 ps and then to 100 K, and relaxed it. r²SCAN at 500 eV (PAW, Γ point, dipole correction) then relaxed it for up to 12 steps, towards 0.12 eV/Å. Atoms tagged 0 stayed where the potentials put them, and those tagged 2 moved as one body. The undoped stacks' and crystalline oxides' values were calculated beforehand in the DFT code, with the same PAW files. A threshold shift is the vacuum step of a blank, which is the same stack with a layer of HfO₂, less this stack's.", "check_against_measurements": "This method missed its check: for six elements, differences between mean shifts were 0.32 V off, where 0.25 was allowed and predicting no change gives 0.44. That supports a large change's direction, and not its size. The other quantities are unchecked. No measured shift was compared for Nb.", "limits": "There is no silicon channel, gate metal or fixed charge, and the layer was put at the interface by hand. The potentials have no explicit long-range electrostatics. PET-MAD's energies favour large dipoles more than r²SCAN's do, so it probably exaggerates differences between layers. The slab's free faces can set its gap. The melt's height is fixed by an assumed volume for each oxide, which the added thickness mostly repeats.", "note": "This is one small glass. Its step scatters from glass to glass by 0.6 to 1.2 V, depending on the layer, so only the mean of many is a prediction. A state's shares are as the DFT code divides it among the atoms, and another division would give other shares.", "zero_of_the_shifts": "The blank only adds HfO₂ to HfO₂, which should shift nothing, yet its vacuum step lies 0.26 ± 0.05 V from that of the stack with no layer, for an unknown cause. So the zero of these shifts is unsure by about that much, and those from the blank were mostly more negative than the measured ones. This layer's mean shift is negative from the blank and positive from the stack with no layer, so the calculation doesn't show which way it moves a threshold.", "threshold_shift_of_all_cells_V": {"mean": -0.196, "standard_error": 0.076, "cells": 127, "mean_from_the_stack_with_no_layer": 0.067}, "r2SCAN": {"vacuum_step_hafnia_less_silica_eV": -0.863, "slab_gap_eV": 2.987, "highest_filled_state_shares": {"O": 0.95, "Si": 0.0, "Hf": 0.05, "Nb": 0.0, "Ta": 0.0}, "lowest_empty_state_shares": {"O": 0.32, "Si": 0.02, "Hf": 0.01, "Nb": 0.65, "Ta": 0.0}, "threshold_shift_V": -0.999, "largest_force_left_eV_per_angstrom": 0.091, "dopants": {"Nb": {"effective_coordination_number": 4.39, "oxygen_bond_angstrom": 1.876, "share_of_its_oxygens_on_Si": 0.62, "share_of_its_oxygens_on_Hf": 0.25}, "Ta": {"effective_coordination_number": 5.26, "oxygen_bond_angstrom": 1.954, "share_of_its_oxygens_on_Si": 0.17, "share_of_its_oxygens_on_Hf": 0.79}}, "Si_O_Si_bridges": 42, "oxygens_on_one_Si": 12, "O_O_bonds": 0}, "structure_from_the_learned_potentials": {"cell_angstrom": [10.5, 10.5, 30.0], "elements": "O O O O Si O Si O O O O O Si O O Si Si Si O Si Si O O O Si O Si O O Si O O O Si O O O O O Si Si O O Si O O O O O Si Si O O O O O O Si Si O Si O O O Si Si O O Si O O Si O Hf Hf O O O O O O O O O O O O Hf O O Hf Hf O O O Hf Hf O O Hf O Hf Hf O Hf Hf Hf Hf O O Hf O Hf O O O O O O O O O O Hf O O O O Hf Hf Hf Hf O O O O Hf O Hf O O Hf O O O Nb Nb O Ta Ta O O O O O Ta O O O O Ta Ta O O O O O O O O O Ta", "tags": "0100111100100001010001101111000100100000111011001000101111110001101011012121122222111221122212221112111211211122221211112111212221121222222121111111111111111111111111111111", "positions_angstrom": [[7.958, 3.794, 7.761], [6.335, 8.737, 10.153], [5.118, 6.359, 5.461], [9.864, 5.05, 6.21], [2.938, 9.625, 9.673], [0.866, 2.749, 9.929], [1.013, 4.45, 13.187], [5.123, 10.489, 11.743], [9.252, 0.925, 7.913], [0.346, 1.408, 5.78], [0.324, 5.89, 12.974], [6.62, 9.999, 7.775], [1.799, 3.466, 8.724], [5.679, 4.941, 7.55], [5.818, 0.955, 5.602], [0.979, 1.246, 10.567], [1.825, 1.175, 6.457], [6.122, 9.232, 11.69], [1.164, 7.209, 6.668], [4.845, 2.131, 6.153], [5.746, 4.946, 5.917], [6.314, 4.045, 9.794], [6.442, 2.228, 11.993], [1.703, 10.051, 6.463], [3.4, 3.801, 11.202], [5.376, 7.956, 12.432], [7.475, 4.868, 10.621], [3.503, 2.58, 16.25], [5.318, 7.782, 7.791], [0.31, 5.913, 7.242], [3.46, 8.271, 6.116], [2.091, 4.258, 12.014], [8.858, 8.914, 8.942], [5.643, 9.071, 8.724], [3.13, 8.604, 10.914], [2.117, 8.838, 8.541], [7.311, 4.863, 5.452], [4.976, 3.59, 5.401], [1.847, 2.175, 7.745], [2.095, 8.552, 6.943], [9.133, 7.353, 9.509], [9.637, 10.222, 14.075], [7.849, 0.953, 10.093], [9.296, 1.217, 6.283], [6.957, 5.504, 12.031], [3.132, 3.878, 9.582], [4.357, 10.012, 9.042], [9.771, 6.56, 8.268], [7.966, 6.246, 9.885], [6.4, 3.652, 8.234], [5.002, 7.804, 6.191], [8.697, 2.614, 5.707], [10.085, 7.425, 10.832], [8.28, 0.032, 5.734], [10.297, 0.224, 10.162], [8.852, 1.487, 12.474], [1.623, 6.965, 17.31], [8.977, 0.063, 9.253], [7.902, 2.07, 11.321], [8.844, 4.893, 16.686], [6.719, 10.214, 6.138], [3.318, 1.574, 5.879], [5.481, 2.404, 7.663], [1.081, 1.157, 12.187], [8.432, 9.17, 13.759], [8.514, 4.124, 6.265], [2.326, 0.54, 10.046], [6.064, 8.851, 5.513], [5.054, 1.492, 12.406], [7.482, 9.561, 12.479], [1.253, 4.799, 7.974], [10.381, 7.33, 12.428], [6.203, 2.447, 22.775], [8.749, 9.393, 20.422], [7.668, 2.445, 24.168], [9.762, 9.752, 18.662], [10.152, 4.108, 20.954], [0.95, 5.947, 22.779], [0.95, 9.452, 22.775], [0.953, 2.45, 22.785], [8.926, 9.46, 22.578], [3.714, 7.701, 24.534], [3.473, 9.563, 13.944], [7.184, 9.47, 18.703], [9.57, 7.638, 16.741], [6.52, 4.193, 24.597], [3.677, 9.462, 22.579], [8.384, 2.552, 20.497], [4.754, 4.258, 20.975], [3.712, 4.199, 24.545], [5.09, 7.696, 23.069], [7.672, 5.944, 24.167], [4.825, 0.963, 20.899], [1.275, 7.7, 24.587], [8.928, 2.448, 22.586], [5.084, 0.698, 23.067], [0.789, 3.8, 19.318], [5.089, 7.334, 20.927], [4.468, 2.201, 18.746], [10.334, 0.7, 23.07], [4.243, 6.686, 18.634], [8.627, 2.445, 16.903], [2.875, 8.351, 18.246], [6.525, 7.695, 24.593], [8.869, 5.983, 20.563], [3.683, 0.455, 15.44], [7.672, 9.449, 24.164], [3.65, 2.646, 20.515], [10.102, 0.599, 20.835], [5.315, 0.758, 16.732], [2.422, 5.947, 24.164], [6.2, 9.447, 22.779], [2.421, 2.449, 24.173], [8.96, 4.199, 24.541], [4.687, 9.309, 18.92], [1.268, 0.697, 24.596], [1.138, 1.538, 17.509], [2.561, 4.49, 19.848], [7.473, 0.708, 20.517], [7.66, 4.365, 20.328], [8.959, 0.697, 24.542], [9.958, 7.779, 20.981], [0.928, 4.214, 17.287], [5.949, 7.758, 19.073], [6.517, 0.698, 24.593], [10.2, 5.754, 18.997], [3.71, 0.7, 24.541], [1.272, 4.201, 24.599], [10.337, 7.7, 23.066], [5.812, 0.553, 19.204], [6.89, 5.405, 16.358], [10.336, 4.197, 23.073], [6.952, 2.199, 18.365], [8.927, 5.95, 22.582], [8.964, 7.701, 24.535], [3.68, 5.945, 22.581], [2.421, 9.452, 24.163], [3.677, 2.452, 22.587], [5.084, 4.194, 23.072], [7.632, 7.508, 20.194], [6.201, 5.943, 22.782], [8.237, 9.132, 16.953], [9.604, 2.49, 18.84], [3.488, 6.623, 13.431], [6.889, 7.175, 17.327], [3.003, 8.29, 12.788], [5.362, 6.056, 12.896], [9.097, 7.761, 13.286], [5.383, 2.686, 17.08], [1.573, 2.792, 15.992], [8.504, 0.556, 16.655], [2.303, 7.268, 20.206], [7.567, 8.919, 15.089], [10.386, 3.337, 13.092], [4.796, 1.376, 13.975], [10.49, 6.1, 17.19], [4.504, 4.882, 11.706], [1.127, 8.316, 12.786], [6.962, 3.148, 15.957], [1.686, 2.088, 20.027], [3.643, 6.104, 20.44], [10.361, 1.473, 13.606], [5.992, 5.714, 14.593], [3.09, 9.467, 16.649], [5.416, 4.588, 17.362], [10.108, 2.411, 15.452], [8.446, 3.58, 10.916], [1.65, 4.242, 14.694], [1.947, 9.847, 19.254], [1.763, 1.29, 14.78], [3.884, 2.331, 11.642], [0.648, 0.575, 19.103]]}, "structure_after_r2SCAN": {"cell_angstrom": [10.5, 10.5, 30.0], "elements": "O O O O Si O Si O O O O O Si O O Si Si Si O Si Si O O O Si O Si O O Si O O O Si O O O O O Si Si O O Si O O O O O Si Si O O O O O O Si Si O Si O O O Si Si O O Si O O Si O Hf Hf O O O O O O O O O O O O Hf O O Hf Hf O O O Hf Hf O O Hf O Hf Hf O Hf Hf Hf Hf O O Hf O Hf O O O O O O O O O O Hf O O O O Hf Hf Hf Hf O O O O Hf O Hf O O Hf O O O Nb Nb O Ta Ta O O O O O Ta O O O O Ta Ta O O O O O O O O O Ta", "tags": "0100111100100001010001101111000100100000111011001000101111110001101011012121122222111221122212221112111211211122221211112111212221121222222121111111111111111111111111111111", "positions_angstrom": [[7.958, 3.794, 7.761], [6.331, 8.737, 10.147], [5.118, 6.359, 5.461], [9.864, 5.05, 6.21], [2.932, 9.638, 9.67], [0.856, 2.753, 9.923], [0.954, 4.461, 13.112], [5.13, 10.507, 11.767], [9.252, 0.925, 7.913], [0.346, 1.408, 5.78], [0.242, 5.868, 12.832], [6.62, 9.999, 7.775], [1.799, 3.466, 8.724], [5.679, 4.941, 7.55], [5.818, 0.955, 5.602], [0.967, 1.246, 10.561], [1.825, 1.175, 6.457], [6.12, 9.248, 11.679], [1.164, 7.209, 6.668], [4.845, 2.131, 6.153], [5.746, 4.946, 5.917], [6.314, 4.042, 9.79], [6.434, 2.243, 12.003], [1.703, 10.051, 6.463], [3.396, 3.809, 11.175], [5.353, 7.989, 12.416], [7.476, 4.866, 10.616], [3.297, 2.75, 16.181], [5.318, 7.782, 7.791], [0.31, 5.913, 7.242], [3.46, 8.271, 6.116], [2.096, 4.237, 12.01], [8.858, 8.914, 8.942], [5.643, 9.071, 8.724], [3.106, 8.646, 10.933], [2.117, 8.838, 8.541], [7.311, 4.863, 5.452], [4.976, 3.59, 5.401], [1.847, 2.175, 7.745], [2.095, 8.552, 6.943], [9.125, 7.362, 9.504], [9.59, 10.241, 14.088], [7.824, 0.957, 10.07], [9.296, 1.217, 6.283], [6.946, 5.518, 12.016], [3.13, 3.889, 9.559], [4.357, 10.012, 9.042], [9.771, 6.56, 8.268], [7.973, 6.237, 9.874], [6.4, 3.652, 8.234], [5.002, 7.804, 6.191], [8.697, 2.614, 5.707], [10.04, 7.498, 10.84], [8.28, 0.032, 5.734], [10.283, 0.228, 10.154], [8.821, 1.459, 12.437], [1.386, 7.126, 17.205], [8.963, 0.064, 9.25], [7.879, 2.071, 11.301], [8.629, 5.037, 16.611], [6.719, 10.214, 6.138], [3.318, 1.574, 5.879], [5.481, 2.404, 7.663], [1.063, 1.128, 12.177], [8.397, 9.186, 13.752], [8.514, 4.124, 6.265], [2.31, 0.557, 10.01], [6.064, 8.851, 5.513], [5.034, 1.521, 12.397], [7.514, 9.535, 12.413], [1.253, 4.799, 7.974], [10.34, 7.354, 12.428], [5.81, 2.687, 22.684], [8.386, 9.609, 20.342], [7.275, 2.685, 24.076], [9.425, 9.96, 18.582], [9.79, 4.33, 20.866], [0.557, 6.188, 22.687], [0.557, 9.692, 22.683], [0.56, 2.69, 22.693], [8.533, 9.7, 22.486], [3.321, 7.941, 24.442], [3.453, 9.565, 14.001], [6.858, 9.667, 18.638], [9.31, 7.802, 16.727], [6.127, 4.433, 24.506], [3.284, 9.702, 22.487], [8.043, 2.761, 20.366], [4.406, 4.493, 20.887], [3.319, 4.439, 24.453], [4.697, 7.936, 22.977], [7.28, 6.184, 24.075], [4.458, 1.176, 20.8], [0.882, 7.94, 24.495], [8.535, 2.688, 22.494], [4.691, 0.938, 22.976], [0.458, 4.004, 19.271], [4.726, 7.569, 20.845], [4.223, 2.475, 18.684], [9.941, 0.94, 22.978], [3.928, 6.872, 18.559], [8.375, 2.591, 16.789], [2.56, 8.545, 18.205], [6.132, 7.935, 24.502], [8.552, 6.205, 20.463], [3.5, 0.574, 15.4], [7.28, 9.689, 24.072], [3.323, 2.864, 20.424], [9.741, 0.836, 20.749], [5.064, 0.914, 16.761], [2.029, 6.188, 24.072], [5.807, 9.687, 22.687], [2.028, 2.689, 24.081], [8.567, 4.439, 24.45], [4.354, 9.504, 18.847], [0.876, 0.937, 24.505], [0.91, 1.672, 17.453], [2.215, 4.7, 19.786], [7.118, 0.928, 20.433], [7.352, 4.588, 20.148], [8.566, 0.937, 24.451], [9.606, 8.013, 20.88], [0.702, 4.364, 17.231], [5.618, 7.955, 19.008], [6.124, 0.938, 24.501], [9.927, 5.962, 18.909], [3.318, 0.94, 24.449], [0.879, 4.441, 24.507], [9.944, 7.94, 22.974], [5.47, 0.756, 19.111], [6.694, 5.59, 16.341], [9.943, 4.437, 22.981], [6.712, 2.399, 18.28], [8.534, 6.19, 22.49], [8.572, 7.941, 24.443], [3.287, 6.185, 22.49], [2.028, 9.692, 24.071], [3.284, 2.692, 22.495], [4.692, 4.434, 22.981], [7.286, 7.712, 20.135], [5.808, 6.183, 22.69], [7.967, 9.294, 16.923], [9.328, 2.663, 18.732], [3.439, 6.623, 13.356], [6.617, 7.367, 17.279], [2.975, 8.317, 12.804], [5.328, 6.092, 12.827], [9.09, 7.763, 13.353], [5.148, 2.892, 17.001], [1.352, 2.936, 15.977], [8.211, 0.714, 16.547], [1.949, 7.458, 20.088], [7.434, 8.998, 15.02], [10.358, 3.32, 12.993], [4.691, 1.462, 13.952], [10.258, 6.269, 17.103], [4.492, 4.911, 11.629], [1.102, 8.307, 12.822], [6.712, 3.308, 15.866], [1.362, 2.291, 19.955], [3.301, 6.307, 20.365], [10.323, 1.486, 13.583], [5.894, 5.81, 14.544], [2.765, 9.679, 16.616], [5.214, 4.782, 17.324], [9.938, 2.513, 15.386], [8.44, 3.576, 10.906], [1.491, 4.353, 14.655], [1.609, 10.02, 19.223], [1.618, 1.403, 14.75], [3.893, 2.337, 11.575], [0.331, 0.766, 19.05]]}, "run_times": ["melt and quench of 2 cells with the learned potential PET-MAD, 64 runs (172 atoms): 3,466 to 6,627 s each on 4 vCPUs (AMD EPYC, Intel Xeon).", "r²SCAN relaxation, 128 runs (172 atoms): 137 to 808 s each on 16 vCPUs (AMD EPYC, Intel Xeon).", "HSE06 single point, 4 runs (172 atoms): 474 to 618 s each on 16 vCPUs (AMD EPYC)."]}